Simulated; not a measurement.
{"formula": "Ti2Co4Al3", "space_group": "P-3m1", "property": "magnetocrystalline anisotropy and orbital moments", "method": {"name": "r²SCAN with spin–orbit coupling, in the projected form, by second variation, summed by tetrahedra", "program": "dft", "known_error": "On 20 ferromagnetic metals in our tests, given their measured structures and orders, it had the measured easy direction for 16 and the anisotropy constant within a factor of two for 10, but another order can reverse its sign. r²SCAN has no unique form for spins that can tilt. On 60 random magnets with small cells, in the DFT code but with smearing, older PAW data and coarser k-meshes, the spin–orbit part in its multicollinear form, which we trust less, differed from the projected form's by a median of 21%, and had the other sign for 6. In the projected form, second variation came within 10% of self-consistent runs for 56 of the 58 of those that had both."}, "notes": ["The anisotropy is for 0 K, and includes the dipolar energy. We haven't tested the orbital moments against measurements.", "An element's sites are numbered as they come in the structure.", "The remaining notes are on the crystal's structure and ground state.", "r²SCAN puts the magnetic metals Cr, Fe and Co too low in energy beside many of their compounds, so one that has been made can seem unstable, most of all where that element is among its competing phases.", "r²SCAN can give a metal moments that are too large, or that the real one lacks, and can choose the wrong order."], "values": {"anisotropy_constant_MJ_per_m3": -0.17, "anisotropy_energy_meV_per_magnetic_atom": -0.03, "easy_plane_at_right_angles_to": "c", "direction_is_clear_of_the_k_point_error": true, "field_that_turns_it_out_of_the_plane_T": 1.0, "spin_magnetisation_T": 0.42, "orbital_moments_μB": {"spins along c": {"Ti": -0.012, "Co1": 0.037, "Co2": 0.032}, "spins along a": {"Ti": -0.009, "Co1": 0.043, "Co2": 0.033}}}, "structure": {"cell": {"a": 4.156, "c": 7.695}, "sites": [["Ti", "2d", "1/3", "2/3", 0.2111], ["Co", "2c", 0, 0, 0.3449], ["Co", "2d", "1/3", "2/3", 0.8918], ["Al", "1a", 0, 0, 0], ["Al", "2d", "1/3", "2/3", 0.5761]], "relaxed_in": "r²SCAN", "starting_structure": "a calculated one from the Alexandria database"}, "ground_state": {"method": "r²SCAN", "program": "dft", "energy_above_hull_meV_per_atom": 76, "magnetic_order": "ferromagnetic"}, "notes_on_the_results": {"notes": ["Spin–orbit coupling is added to the collinear state by second variation. In r²SCAN the spin moments within atomic spheres are Ti −0.17, Co1 1.30, Co2 1.24 μB.", "The spins lie in the plane at right angles to c. Along c they cost 0.0301 meV per magnetic atom more, so K = −0.168 MJ/m³, to within about 0.005 from the k-points and how they are summed.", "In meV per magnetic atom, the energy along a less that along c is made of −0.0348 from spin–orbit coupling in second variation with smearing, +0.0005 from removing the smearing and +0.0042 from the dipolar fields between the atoms (without a sample's shape). Half the change in each element's spin–orbit energy is Ti +0.0060, Co −0.0401, Al −0.0003. That splits what two elements cause together equally between them, and would add up to the first part if second order were exact.", "Orbital moments are means over a site's atoms, projected on orthogonalised (Löwdin) atomic orbitals, in second variation, and positive where parallel to the atom's spin.", "As a magnet it has no easy axis, and so no magnetic hardness.", "The dipolar part is summed over the spin density of the run without spin–orbit coupling. It leaves out each atom's field on itself, taking an atom to be all the points that lie nearest to it. With touching spheres as the atoms, it would be +0.0041 meV per magnetic atom, in place of +0.0042.", "In its projected form, r²SCAN sees the spin density only along the direction that is being tested, so a tilt of the spins away from that direction has no exchange field.", "The finest k-mesh has 3,240 points. The directions' energies are summed on it by tetrahedra, which have no smearing but converge more slowly with the k-mesh. The density, the spin and orbital moments and the elements' shares have a Gaussian smearing of 0.1 eV. The PAW data and the cutoff, of 561 eV, are the defaults of the DFT code."]}, "run_times": {"this_property": ["r²SCAN single point (9 atoms, 405 k-points, spin-polarised): 20 s on 4 vCPUs (Intel Xeon).", "NumPy and SciPy, dipolar sum over the spin density: 5 s on 4 vCPUs (Intel Xeon).", "r²SCAN single point with force-theorem magnetic anisotropy, continued from the converged state (9 atoms, 405 k-points, 3,240-point k-mesh for the non-self-consistent bands, spin-polarised): 2.4 min on 4 vCPUs (Intel Xeon).", "Together these used 11 vCPU-minutes."]}}